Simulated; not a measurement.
{"formula": "Ti2InC", "space_group": "P6_3/mmc", "property": "the optical frequencies, with the atoms that move in each", "method": {"name": "lattice dynamics at Γ, starting from the crystal as relaxed in SCAN", "program": "VASP 6.6.1", "run_in": "SCAN", "as_run": ["VASP calculated the vibrations at Γ from displacements in SCAN, for the relaxed crystal."], "in_general": "The harmonic frequencies at the zone centre of the primitive cell are calculated in the ground state's own method and magnetic order, for a metal or an insulator. They leave out the longitudinal shift, anharmonicity and the rest of the zone, so they can't show that a crystal is stable. Against 15 or more crystals' measurements, r²SCAN's and HSE06's highest frequency was typically 2 or 3% off, more if soft. Our DFT code gives the force constants, or VASP the forces on displaced atoms, from which our own scripts take them. The scripts impose the crystal's symmetry and the acoustic sum rule, and find the modes."}, "notes": ["VASP calculated the vibrations at Γ from displacements in SCAN, for the relaxed crystal."], "structure": {"cell": {"a": 3.125, "c": 14.057}, "sites": [["Ti", "4f", "1/3", "2/3", 0.5788], ["In", "2c", "1/3", "2/3", 0.25], ["C", "2a", 0, 0, 0]], "relaxed_in": "SCAN", "starting_structure": "a calculated one from the Materials Project"}, "values": {"lowest_optical_vibration_at_Γ_in_cm⁻¹": 68, "highest_vibration_at_Γ_without_the_longitudinal_shift_in_cm⁻¹": 642}, "notes_on_the_results": {"notes": ["Optical vibrations at Γ in cm⁻¹, each with the element that has the largest share of its kinetic energy: 68 (×2, 100% In), 88 (×2, 89% Ti), 100 (×2, 48% In), 131 (98% In), 149 (90% Ti), 201 (48% In), 265 (×2, 100% Ti), 269 (×2, 100% Ti), 374 (100% Ti), 384 (98% Ti), 586 (89% C), 597 (90% C), 641 (×2, 89% C), 642 (×2, 89% C).", "Each element's frequency in cm⁻¹, if one of its atoms moved in every primitive cell, all in step, with the other atoms held, as a root mean square over sites and directions: Ti 271, In 99 and C 592. That leaves out the forces between an atom and its own copies, the nearest 3.1 Å away, so an atom that moved alone could be far faster. The root mean square of all the frequencies at Γ, with the three acoustic ones as zero, is 356 cm⁻¹."]}, "run_times": {"this_calculation": ["VASP, SCAN forces in one displaced cell for Γ phonons, 8 runs (8 atoms, 1,024 k-points): 3.8 to 19 min each on 16 vCPUs, summing to 96 min."]}}